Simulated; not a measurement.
{"formula": "VWMo", "space_group": "Cm", "property": "plasma frequency and Fermi velocity", "method": {"name": "r²SCAN", "program": "The DFT code and BoltzTraP2 26.3.1", "known_error": "In our tests on 28 metals, its plasma frequencies missed the measured ones by 13% in the median and were mostly too high, most of all in the magnets Fe and FeSn, at 1.7 and 2.6 times the measured."}, "notes": ["BoltzTraP2 interpolated the bands from 1707 irreducible k-points. The sums over the Fermi surface are at 300 K, without spin–orbit coupling. The plasma frequency is Drude's, unscreened. All electrons are taken to have one mean free path λ, which isn't calculated. Correlations that make electrons heavier are left out."], "caution": "The crystal's structure or ground state is in some doubt; see the notes after the results.", "structure": {"cell": {"a": 9.299, "b": 4.372, "c": 5.363, "beta": 125.01}, "sites": [["V", "2a", 0, 0, 0], ["V", "2a", 0.3344, 0, 0.5052], ["W", "2a", 0.0028, 0, 0.5068], ["W", "2a", 0.668, 0, 0.0041], ["Mo", "2a", 0.3368, 0, 0.0063], ["Mo", "2a", 0.6695, 0, 0.5016]], "relaxed_in": "r²SCAN", "starting_structure": "a calculated one from the Alexandria database"}, "values": {"plasma_frequency_eV": 6.35, "rms_fermi_velocity_1e5_m_per_s": 6.76, "resistivity_times_mean_free_path_1e-16_ohm_m2": 8.73, "lowest_plasma_frequency_eV": 6.11, "highest_plasma_frequency_eV": 6.52, "resistivity_times_mean_free_path_along_best_axis_1e-16_ohm_m2": 8.27, "resistivity_times_mean_free_path_along_worst_axis_1e-16_ohm_m2": 9.39}, "ground_state": {"method": "r²SCAN", "program": "dft", "energy_above_hull_meV_per_atom": 7, "magnetic_order": "none"}, "notes_on_the_results": {"notes": ["The plasma frequency is 6.52 eV at 10° from [10−1], 6.43 at 26° from [101] and 6.11 along b, with a root mean square of 6.35. On their own k-mesh, these sums have 0.50 states per eV and atom at the Fermi level.", "The resistivity times λ is 8.27 × 10⁻¹⁶ Ω m² at 19° from the normal to the bc plane, 8.61 at 19° from c and 9.39 along b, with a harmonic mean of 8.73.", "The remaining notes are on the crystal's structure and ground state.", "Another structure of this formula, one from OQMD in space group I4mm, lies 7 meV per atom below the crystal."]}, "run_times": {"this_property": ["r²SCAN single point with band energies, 5 runs (6 atoms, 588 k-points): from 9 s (bands at 241 k-points) to 35 s (bands at 1,707 k-points) on 16 vCPUs, summing to 92 s.", "BoltzTraP2, band interpolation and Boltzmann transport, 3 runs (6 atoms, 6 bands): from 12 s (241 irreducible k-points) to 20 s (1,707 irreducible k-points) on 4 vCPUs (Intel Xeon), summing to 45 s.", "Together these used 28 vCPU-minutes."]}}